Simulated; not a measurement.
{"material": "P6₃/mmc Hf₂S(10-10) on Fm-3m TaN(100)", "family": "joints between two conductors", "design": {"substrate": "TaN Fm-3m", "film": "Hf2S", "fit": 1}, "method": "One abrupt interface between two stoichiometric slabs in vacuum, at 0 K, with the film strained to the substrate. Indices are on the axes of each space group's standard setting. Each crystal was relaxed beforehand in r²SCAN+rVV10 in VASP. The learned potential PET-MAD ranked its faces and endings, and with D3 chose the arrangement, and but for magnetic metals and some other magnets set the film's thinning and inner displacements and each slab's far face, which DFT holds as they are. r²SCAN+rVV10 in our DFT code (PAW, 480 eV, dipole correction) relaxed up to 6 Å on each side of the interface, and the same atoms of each slab alone, for up to three pairs of endings. The values are those of the pair with the highest work of separation less the cost of its two cuts, which is the potential's less what the bare slabs gain in DFT.", "check_against_measurements": {"summary": "The works were compared with published values for 30 pairs. The 6 pairs of solid elements, whose values rest on estimated surface energies, were 0.27 J/m² off (root mean square), but the 24 of a metal on a carbide, nitride or boride, mostly measured as liquid drops and then raised by 28% (the median by which the solid metals' calculated surface energies exceed their liquids' measured surface tensions), were 1.3 J/m² too high on average, and their differences hardly beat predicting none (1.15 against 1.26 J/m²). The work functions of 41 faces, nearly all of elements, were 0.31 eV off, and 0.11 eV too low on average. Works between other compounds, and the distance, are unchecked. About a fifth of the library was added after this comparison: most of its magnets, ordered alloys and semimetals, every crystal of over 24 atoms, and those with Pr, Nd or a noble gas.", "properties": {"work of separation": {"bar": "missed, with an error in a change of 1.18 J/m², against a bar of 0.45 and 1.44 for predicting no change", "least_change_taken_as_resolved": "1.45 J/m²"}, "contact potential": {"bar": "missed, with an error in a change of 0.41 eV, against a bar of 0.30 and 0.82 for predicting no change", "least_change_taken_as_resolved": "0.45 eV"}}}, "warnings": ["Nothing tests how far the two crystals would react in time, or whether this interface could be grown. Other faces, endings or oxygen contents can give very different values."], "caution": "Some of these results are doubtful; see the notes after them.", "substrate": {"formula": "TaN", "space_group": "Fm-3m", "lattice_lengths_A": [4.389, 4.389, 4.389], "face": "(100)", "cells_in_the_ending": 1, "outer_planes_before_relaxing": "TaN, TaN at 2.2 Å", "on_the_relaxed_bare_face": "each element's outermost atom lies at a depth of 0.0 Å for N and 0.4 Å for Ta", "bare_work_function_eV": 3.09}, "film": {"formula": "Hf2S", "space_group": "P6_3/mmc", "lattice_lengths_A": [3.366, 3.366, 11.71], "face": "(10-10)", "cells_in_the_ending": 1, "outer_planes_before_relaxing": "S, Hf₂ at 1.0 Å, Hf₂ at 1.9 Å, S₂ at 2.9 Å (the cut goes through a plane of S₂, and leaves it partly filled, with S)", "on_the_relaxed_bare_face": "each element's outermost atom lies at a depth of 0.0 Å for S and 1.1 Å for Hf", "note": "The lattice lengths are the unstrained crystal's, and the bare levels the strained film's.", "bare_work_function_eV": 4.29}, "fit": "3 cells of Hf₂S(10-10) on 12 of TaN(100), with [1-210] along [01-2], in 115.6 Å² and 216 atoms; the film is strained by +2.2% and −4.3% in the plane and +0.8% along its normal", "values": {"work_of_separation_J_per_m2": 2.36, "shortest_distance_across_A": 2.25, "contact_potential_eV": 1.2}, "standard_errors": {}, "definitions": {"work_of_separation_J_per_m2": "The energy to part the interface into two relaxed slabs, with the film still strained.", "shortest_distance_across_A": "The shortest distance between an atom of the substrate and one of the film.", "contact_potential_eV": "The film's work function less the substrate's, on the bare faces that join."}, "search": ["the learned potential PET-MAD, with D3's dispersion, relaxed 32 placings, and has a work of separation of 1.83 J/m² for this one", "TaN ends, before relaxing and in one cell of its face, in TaN, TaN at 2.2 Å", "Hf₂S ends, before relaxing and in one cell of its face, in S, Hf₂ at 1.0 Å, Hf₂ at 1.9 Å, S₂ at 2.9 Å (the cut goes through a plane of S₂, and leaves it partly filled, with S)"], "other_endings": [], "bonding": "shortest distance across 2.25 Å (Hf–N, the film's atom first); contacts within 1.17 times their covalent radii and 0.7 Å of both atoms' shortest: Hf–N 8.7 per nm² at 2.25–2.49 Å, S–Ta 3.5 per nm² at 2.36–2.49 Å, Hf–Ta 6.1 per nm² at 2.88–3.17 Å", "structure": {"cell_A": [[3.103, 9.309, 0.0], [-12.413, 0.0, 0.0], [0.0, 0.0, 38.4]], "symbols": "Ta N Ta N Ta N Ta N Ta N Ta N Ta N Ta N Ta N Ta N Ta N Ta N Ta N Ta N Ta N Ta N Ta N Ta N Ta N Ta N Ta N Ta N Ta N Ta N Ta N Ta N Ta N Ta N Ta N Ta N Ta N Ta N Ta N Ta N Ta N Ta N Ta N Ta N Ta N Ta N Ta N Ta N Ta N Ta N Ta N Ta N Ta N Ta N Ta N Ta N Ta N Ta N Ta N Ta N Ta N Ta N Ta N Ta N Ta N Ta N Ta N Ta N Ta N Ta N Ta N Ta N Ta N Ta N Ta N Ta N Ta N Ta N S Hf Hf Hf Hf S S Hf Hf Hf Hf S S Hf Hf Hf Hf S S Hf Hf Hf Hf S S Hf Hf Hf Hf S S Hf Hf Hf Hf S S Hf Hf Hf Hf S S Hf Hf Hf Hf S S Hf Hf Hf Hf S S Hf Hf Hf Hf S S Hf Hf Hf Hf S S Hf Hf Hf Hf S", "substrate_atoms": 144, "positions_from_the_learned_potential_A": [[-8.04, 1.45, 7.28], [-6.48, 9.21, 6.92], [-6.44, 9.23, 9.2], [-8.0, 1.48, 9.46], [-8.05, 1.46, 11.67], [-6.51, 9.22, 11.46], [-9.67, 0.08, 13.71], [-7.85, 1.42, 13.73], [-8.16, 1.48, 15.82], [-6.51, 9.12, 15.92], [-9.49, 0.17, 18.08], [-7.92, 1.59, 17.84], [-8.04, 4.55, 7.28], [-9.59, 3.0, 6.92], [-9.55, 3.02, 9.2], [-8.0, 4.58, 9.46], [-8.05, 4.57, 11.67], [-9.61, 3.01, 11.46], [-9.53, 2.97, 13.71], [-8.1, 4.66, 13.91], [-7.98, 4.7, 16.1], [-9.51, 3.17, 15.95], [-9.57, 3.12, 18.21], [-8.07, 4.67, 18.31], [-8.04, 7.65, 7.28], [-9.59, 6.11, 6.92], [-9.55, 6.13, 9.2], [-8.0, 7.68, 9.46], [-8.05, 7.67, 11.67], [-9.61, 6.11, 11.46], [-9.66, 6.19, 13.67], [-7.98, 7.64, 13.91], [-8.06, 7.62, 16.13], [-9.64, 6.12, 15.96], [-9.64, 6.27, 18.34], [-7.88, 7.8, 18.27], [-4.93, 1.45, 7.28], [-3.38, 9.21, 6.92], [-3.34, 9.23, 9.2], [-4.89, 1.48, 9.46], [-4.95, 1.46, 11.67], [-3.4, 9.22, 11.46], [-3.21, 9.14, 13.7], [-4.9, 1.59, 13.91], [-4.84, 1.59, 16.13], [-6.38, 0.09, 15.9], [-3.41, 9.04, 18.05], [-5.0, 1.41, 18.27], [-4.93, 4.55, 7.28], [-6.48, 3.0, 6.92], [-6.44, 3.02, 9.2], [-4.89, 4.58, 9.46], [-4.95, 4.57, 11.67], [-6.51, 3.01, 11.46], [-6.47, 3.16, 13.65], [-4.78, 4.56, 13.91], [-4.92, 4.5, 16.1], [-6.55, 3.02, 15.77], [-6.44, 3.09, 17.97], [-4.82, 4.53, 18.31], [-4.93, 7.65, 7.28], [-6.48, 6.11, 6.92], [-6.44, 6.13, 9.2], [-4.89, 7.68, 9.46], [-4.95, 7.67, 11.67], [-6.51, 6.11, 11.46], [-6.42, 6.06, 13.65], [-5.03, 7.8, 13.73], [-4.74, 7.73, 15.82], [-6.34, 6.19, 15.77], [-6.46, 6.12, 17.97], [-4.97, 7.61, 17.84], [-1.83, 1.45, 7.28], [-0.28, 9.21, 6.92], [-0.24, 9.23, 9.2], [-1.79, 1.48, 9.46], [-1.84, 1.46, 11.67], [-0.3, 9.22, 11.46], [-3.35, 0.01, 13.68], [-1.75, 1.43, 14.05], [-1.82, 1.44, 16.3], [-0.32, 9.23, 16.0], [-0.19, 9.28, 18.4], [-1.75, 1.44, 18.63], [-1.83, 4.55, 7.28], [-3.38, 3.0, 6.92], [-3.34, 3.02, 9.2], [-1.79, 4.58, 9.46], [-1.84, 4.57, 11.67], [-3.4, 3.01, 11.46], [-3.22, 3.03, 13.67], [-1.8, 4.71, 14.01], [-1.75, 4.64, 16.27], [-3.25, 3.09, 15.96], [-3.24, 2.94, 18.34], [-1.74, 4.6, 18.5], [-1.83, 7.65, 7.28], [-3.38, 6.11, 6.92], [-3.34, 6.13, 9.2], [-1.79, 7.68, 9.46], [-1.84, 7.67, 11.67], [-3.4, 6.11, 11.46], [-3.35, 6.25, 13.71], [-1.61, 7.63, 13.85], [-1.88, 7.64, 15.99], [-3.39, 6.04, 15.95], [-3.31, 6.08, 18.22], [-1.76, 7.72, 18.09], [-11.14, 1.45, 7.28], [2.83, 9.21, 6.92], [2.87, 9.23, 9.2], [-11.1, 1.48, 9.46], [-11.15, 1.46, 11.67], [2.8, 9.22, 11.46], [2.88, 9.2, 13.68], [-11.28, 1.6, 13.84], [-11.01, 1.56, 15.97], [2.94, 9.29, 15.99], [2.83, 9.22, 18.42], [-11.13, 1.49, 18.05], [1.27, 4.55, 7.28], [-0.28, 3.0, 6.92], [-0.24, 3.02, 9.2], [1.31, 4.58, 9.46], [1.26, 4.57, 11.67], [-0.3, 3.01, 11.46], [-0.36, 3.11, 13.67], [1.33, 4.51, 14.0], [1.27, 4.58, 16.27], [-0.27, 3.02, 15.99], [-0.26, 2.94, 18.34], [1.27, 4.6, 18.49], [1.27, 7.65, 7.28], [-0.28, 6.11, 6.92], [-0.24, 6.13, 9.2], [1.31, 7.68, 9.46], [1.26, 7.67, 11.67], [-0.3, 6.11, 11.46], [-0.12, 6.12, 13.67], [1.28, 7.79, 14.05], [1.34, 7.77, 16.3], [-0.2, 6.19, 15.98], [-0.23, 6.27, 18.33], [1.28, 7.75, 18.64], [-1.26, 1.5, 31.48], [-2.39, 3.49, 30.35], [-11.52, 2.61, 30.35], [-5.15, 2.54, 29.32], [-8.76, 3.56, 29.31], [-0.75, 3.05, 28.42], [-7.47, 1.5, 28.5], [-2.96, 1.99, 27.44], [-11.99, 1.01, 27.43], [-5.8, 1.02, 26.45], [-9.15, 1.97, 26.45], [-1.27, 1.5, 25.52], [-4.89, 9.25, 25.43], [-2.42, 3.52, 24.45], [-11.49, 2.61, 24.4], [-5.2, 2.56, 23.52], [-8.67, 3.54, 23.56], [-0.78, 3.14, 22.46], [-7.43, 1.48, 22.73], [-2.87, 1.98, 21.44], [0.32, 1.09, 21.49], [-5.53, 1.01, 20.55], [-9.24, 1.97, 20.94], [-6.91, 2.96, 20.28], [0.81, 7.71, 31.48], [-3.43, 0.39, 30.35], [-9.45, 8.82, 30.35], [-3.08, 8.74, 29.32], [-9.8, 0.46, 29.31], [1.32, 9.26, 28.42], [-5.4, 7.7, 28.5], [-0.89, 8.2, 27.44], [-9.92, 7.21, 27.43], [-3.73, 7.23, 26.45], [-7.08, 8.18, 26.45], [0.8, 7.7, 25.52], [-5.92, 6.15, 25.43], [-3.44, 0.41, 24.48], [-9.43, 8.79, 24.48], [-3.14, 8.78, 23.55], [-9.74, 0.43, 23.55], [1.32, 9.26, 22.5], [-5.45, 7.72, 22.73], [-0.8, 8.12, 21.5], [2.4, 7.23, 21.44], [-3.63, 7.24, 20.93], [-7.34, 8.2, 20.57], [-4.88, 9.26, 20.1], [-0.23, 4.6, 31.48], [-1.36, 6.6, 30.35], [-10.48, 5.71, 30.35], [-4.11, 5.64, 29.32], [-7.73, 6.66, 29.31], [0.29, 6.15, 28.42], [-6.44, 4.6, 28.5], [-1.92, 5.09, 27.44], [-10.95, 4.11, 27.43], [-4.76, 4.13, 26.45], [-8.11, 5.08, 26.45], [-0.23, 4.6, 25.52], [-6.96, 3.05, 25.43], [-1.39, 6.6, 24.4], [-10.46, 5.68, 24.45], [-4.21, 5.66, 23.56], [-7.68, 6.64, 23.52], [0.31, 6.06, 22.45], [-6.44, 4.6, 22.7], [-1.73, 4.89, 20.72], [1.26, 4.31, 20.7], [-4.7, 4.21, 20.66], [-8.18, 4.99, 20.66], [-5.97, 6.25, 20.28]], "relaxed_positions_A": [[-8.04, 1.45, 7.28], [-6.48, 9.21, 6.92], [-6.44, 9.23, 9.2], [-8.0, 1.48, 9.46], [-8.05, 1.46, 11.67], [-6.51, 9.22, 11.46], [-9.64, 0.02, 13.71], [-7.84, 1.44, 13.74], [-8.22, 1.45, 15.82], [-6.49, 9.06, 15.9], [-9.45, 0.11, 18.07], [-7.96, 1.62, 17.85], [-8.04, 4.55, 7.28], [-9.59, 3.0, 6.92], [-9.55, 3.02, 9.2], [-8.0, 4.58, 9.46], [-8.05, 4.57, 11.67], [-9.61, 3.01, 11.46], [-9.59, 2.84, 13.67], [-8.18, 4.53, 13.88], [-7.99, 4.6, 16.07], [-9.57, 3.08, 15.89], [-9.55, 3.19, 18.18], [-8.14, 4.74, 18.31], [-8.04, 7.65, 7.28], [-9.59, 6.11, 6.92], [-9.55, 6.13, 9.2], [-8.0, 7.68, 9.46], [-8.05, 7.67, 11.67], [-9.61, 6.11, 11.46], [-9.67, 6.15, 13.66], [-7.99, 7.62, 13.88], [-8.02, 7.59, 16.13], [-9.58, 6.13, 16.04], [-9.75, 6.37, 18.47], [-7.94, 7.77, 18.24], [-4.93, 1.45, 7.28], [-3.38, 9.21, 6.92], [-3.34, 9.23, 9.2], [-4.89, 1.48, 9.46], [-4.95, 1.46, 11.67], [-3.4, 9.22, 11.46], [-3.26, 9.13, 13.69], [-4.88, 1.52, 13.87], [-4.88, 1.53, 16.15], [-6.41, 0.09, 15.88], [-3.46, 9.03, 18.07], [-4.95, 1.35, 18.27], [-4.93, 4.55, 7.28], [-6.48, 3.0, 6.92], [-6.44, 3.02, 9.2], [-4.89, 4.58, 9.46], [-4.95, 4.57, 11.67], [-6.51, 3.01, 11.46], [-6.41, 3.19, 13.66], [-4.72, 4.6, 13.89], [-4.94, 4.55, 16.08], [-6.52, 2.97, 15.79], [-6.39, 3.03, 17.97], [-4.77, 4.39, 18.32], [-4.93, 7.65, 7.28], [-6.48, 6.11, 6.92], [-6.44, 6.13, 9.2], [-4.89, 7.68, 9.46], [-4.95, 7.67, 11.67], [-6.51, 6.11, 11.46], [-6.48, 5.93, 13.66], [-5.07, 7.7, 13.74], [-4.68, 7.71, 15.83], [-6.38, 6.17, 15.78], [-6.49, 6.08, 17.97], [-4.95, 7.52, 17.85], [-1.83, 1.45, 7.28], [-0.28, 9.21, 6.92], [-0.24, 9.23, 9.2], [-1.79, 1.48, 9.46], [-1.84, 1.46, 11.67], [-0.3, 9.22, 11.46], [-3.25, 0.05, 13.65], [-1.69, 1.49, 14.05], [-1.79, 1.43, 16.31], [-0.26, 9.23, 16.02], [-0.13, 9.21, 18.45], [-1.51, 1.41, 19.57], [-1.83, 4.55, 7.28], [-3.38, 3.0, 6.92], [-3.34, 3.02, 9.2], [-1.79, 4.58, 9.46], [-1.84, 4.57, 11.67], [-3.4, 3.01, 11.46], [-3.22, 3.0, 13.66], [-1.84, 4.69, 14.0], [-1.86, 4.53, 16.25], [-3.34, 3.02, 16.02], [-3.16, 2.79, 18.45], [-1.72, 4.55, 18.49], [-1.83, 7.65, 7.28], [-3.38, 6.11, 6.92], [-3.34, 6.13, 9.2], [-1.79, 7.68, 9.46], [-1.84, 7.67, 11.67], [-3.4, 6.11, 11.46], [-3.31, 6.3, 13.67], [-1.57, 7.7, 13.8], [-1.87, 7.7, 15.92], [-3.34, 6.07, 15.9], [-3.37, 5.95, 18.18], [-1.8, 7.67, 17.98], [-11.14, 1.45, 7.28], [2.83, 9.21, 6.92], [2.87, 9.23, 9.2], [-11.1, 1.48, 9.46], [-11.15, 1.46, 11.67], [2.8, 9.22, 11.46], [2.78, 9.09, 13.66], [-11.34, 1.46, 13.79], [-11.05, 1.44, 15.9], [2.87, 9.22, 16.01], [2.82, 9.3, 18.42], [-11.1, 1.48, 17.95], [1.27, 4.55, 7.28], [-0.28, 3.0, 6.92], [-0.24, 3.02, 9.2], [1.31, 4.58, 9.46], [1.26, 4.57, 11.67], [-0.3, 3.01, 11.46], [-0.33, 3.15, 13.68], [1.36, 4.48, 14.0], [1.36, 4.61, 16.26], [-0.2, 3.06, 16.08], [-0.34, 2.86, 18.37], [1.22, 4.6, 18.49], [1.27, 7.65, 7.28], [-0.28, 6.11, 6.92], [-0.24, 6.13, 9.2], [1.31, 7.68, 9.46], [1.26, 7.67, 11.67], [-0.3, 6.11, 11.46], [-0.15, 6.04, 13.68], [1.22, 7.66, 14.05], [1.29, 7.73, 16.33], [-0.28, 6.09, 16.09], [-0.18, 6.29, 18.38], [0.89, 7.63, 19.64], [-1.29, 1.46, 31.43], [-2.42, 3.45, 30.3], [-11.54, 2.57, 30.3], [-5.17, 2.5, 29.27], [-8.79, 3.52, 29.26], [-0.77, 3.01, 28.37], [-7.5, 1.46, 28.45], [-2.98, 1.95, 27.39], [-12.01, 0.96, 27.39], [-5.82, 0.98, 26.4], [-9.17, 1.93, 26.4], [-1.29, 1.46, 25.47], [-4.91, 9.21, 25.39], [-2.45, 3.49, 24.4], [-11.52, 2.56, 24.33], [-5.22, 2.52, 23.51], [-8.72, 3.48, 23.53], [-0.82, 3.12, 22.4], [-7.5, 1.44, 22.69], [-2.85, 1.89, 21.35], [0.22, 1.1, 21.34], [-5.53, 0.98, 20.44], [-9.27, 1.93, 20.88], [-6.93, 2.92, 20.27], [0.78, 7.67, 31.43], [-3.45, 0.35, 30.3], [-9.47, 8.77, 30.3], [-3.1, 8.7, 29.27], [-9.82, 0.41, 29.26], [1.29, 9.21, 28.37], [-5.43, 7.66, 28.45], [-0.91, 8.16, 27.39], [-9.94, 7.17, 27.39], [-3.75, 7.19, 26.4], [-7.1, 8.14, 26.4], [0.78, 7.66, 25.47], [-5.95, 6.11, 25.39], [-3.48, 0.37, 24.45], [-9.44, 8.75, 24.46], [-3.14, 8.75, 23.51], [-9.79, 0.37, 23.51], [1.3, 9.21, 22.53], [-5.43, 7.68, 22.69], [-0.73, 8.02, 21.33], [2.34, 7.22, 21.36], [-3.65, 7.19, 20.88], [-7.41, 8.14, 20.44], [-4.91, 9.22, 20.09], [-0.25, 4.56, 31.43], [-1.38, 6.55, 30.3], [-10.51, 5.67, 30.3], [-4.14, 5.6, 29.27], [-7.76, 6.62, 29.26], [0.26, 6.11, 28.37], [-6.46, 4.56, 28.45], [-1.95, 5.05, 27.39], [-10.98, 4.07, 27.39], [-4.79, 4.08, 26.4], [-8.14, 5.03, 26.4], [-0.26, 4.56, 25.47], [-6.98, 3.01, 25.39], [-1.4, 6.56, 24.33], [-10.48, 5.63, 24.4], [-4.2, 5.64, 23.54], [-7.71, 6.6, 23.52], [0.3, 5.99, 22.41], [-6.46, 4.56, 22.67], [-1.74, 4.89, 20.72], [1.23, 4.22, 20.71], [-4.73, 4.16, 20.65], [-8.19, 4.97, 20.64], [-5.99, 6.21, 20.27]], "largest_force_eV_per_A": 0.079}, "notes_on_the_results": {"warnings": ["The joined cell has rearranged, moving an atom of N in TaN by 1.6 Å, and another search could end elsewhere."]}, "run_times": ["structure search with the learned potential PET-MAD and D3 (216 atoms): 400 s on 16 vCPUs (AMD EPYC).", "r²SCAN+rVV10 relaxation of a slab in our DFT code, 3 runs (72 to 216 atoms): 170 to 2,980 s each on 16 vCPUs (AMD EPYC).", "r²SCAN+rVV10 single point of a slab in our DFT code (216 atoms): 363 s on 60 vCPUs (AMD EPYC).", "r²SCAN+rVV10 single point of a slab in our DFT code, 2 runs (72 to 144 atoms): 194 to 282 s each on 16 vCPUs (AMD EPYC, Intel Xeon)."]}